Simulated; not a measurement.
{"formula": "RaCeO3", "space_group": "Imma", "property": "relaxed structure and formation energy", "method": {"name": "r²SCAN", "program": "dft", "known_error": "On oxides and halides in our tests, it missed measured formation enthalpies by 0.07 eV per atom and volumes by 1% on average."}, "notes": ["A learned potential took the relaxation's first steps, and DFT finished it. No distortion of lower symmetry was looked for, except any that an order of spins or orbitals brings, so the crystal may be unstable against one.", "The values with spin–orbit coupling rest on a further run, with no atom moved. All the others leave it out.", "The hull is built from a list of measured and predicted phases of these elements, in the same method. Most of those were relaxed by a learned potential and then loosely by DFT, which in a few left the potential's cell as it was.", "A label such as O1 counts that element's sites, in the structure's order.", "The formation energy is relative to bcc Ra, fcc Ce and O₂ molecules.", "Nearly all the compounds of Ra from which the hull is built are copies of like elements' compounds, so a missing competing phase is likelier than usual.", "Radium has no stable isotope, so this crystal is radioactive.", "The gap in r²SCAN is typically 20 to 30% too narrow, by our tests.", "With spin–orbit coupling a gap in r²SCAN is usually too narrow, so it needn't be nearer the real one than the gap without."], "values": {"formation_energy_eV_per_atom": -3.37, "energy_above_hull_meV_per_atom": 0, "cohesive_energy_eV_per_atom": 6.16, "band_gap_eV": 2.46, "gap_is_direct": true, "least_direct_gap_eV": 2.46, "density_g_per_cm3": 7.75, "volume_Å3_per_atom": 17.75, "magnetic_order": "none", "formation_energy_with_spin_orbit_eV_per_atom": -3.372, "band_gap_with_spin_orbit_eV": 2.2, "least_direct_gap_with_spin_orbit_eV": 2.2, "dimensions_of_bonding": 3, "is_polar": false, "nearest_neighbours_Å": {"Ce–O": 2.25, "Ra–O": 2.82}, "neighbours": {"Ra": "11 O at 2.82 to 3.38 Å [1 more O at 3.53 Å]", "Ce": "6 O at 2.25 Å [CeO₆ octahedron]", "O1": "2 Ce at 2.25 Å (160° apart) and 3 Ra (1 at 2.82 and 2 at 3.17 Å)", "O2": "2 Ce at 2.25 Å (165° apart) and 4 Ra (2 at 2.94 and 2 at 3.38 Å)"}, "shortest_distances_of_other_pairs_Å": {"Ra–Ce": 3.85}, "lowest_mixture_of_other_formulas": [{"formula": "Ra4Ce3O10", "space_group": "I4/mmm", "share_of_atoms": 0.85, "formation_energy_eV_per_atom": -3.27, "structure_is_by_analogy": true}, {"formula": "CeO2", "space_group": "Fm-3m", "share_of_atoms": 0.15, "formation_energy_eV_per_atom": -3.718, "structure_is_from": "the Materials Project"}], "energy_above_that_mixture_meV_per_atom": -33}, "structure": {"cell": {"a": 6.295, "b": 8.888, "c": 6.346}, "sites": [["Ra", "4e", 0, 0.25, 0.4957], ["Ce", "4a", 0, 0, 0], ["O", "4e", 0, 0.25, 0.9398], ["O", "8g", 0.25, 0.0327, 0.25]], "relaxed_in": "r²SCAN", "before_relaxation": {"source": "a guess, made by putting other elements into another crystal's structure, with its cell estimated from like compounds, by learned potentials and a fit to DFT's volumes", "space_group": "Imma", "cell": {"a": 6.315, "b": 8.917, "c": 6.37}, "sites": [["Ra", "4e", 0, 0.25, 0.4905], ["Ce", "4a", 0, 0, 0], ["O", "4e", 0, 0.25, 0.9171], ["O", "8g", 0.25, 0.0471, 0.25]]}}, "notes_on_the_results": {"notes": ["Through its 11 O, Ra shares faces with 4 Ra and 6 Ce, edges with 2 Ra and 2 Ce, and corners with 10 Ra. Through its 6 O, Ce shares faces with 6 Ra, edges with 2 Ra, and corners with 6 Ce (Ce–O–Ce 160 to 165°).", "Another structure of this formula, one built by analogy with a form of BaCeO₃, in space group Pnma, is level with the crystal, and has nearly the same volume.", "The relaxed crystal is itself among the listed phases, one built by analogy with a form of BaCeO₃.", "No moments survive from a start with parallel spins.", "The band gap is direct, at Γ."]}, "run_times": {"relaxation_and_ground_state": ["The learned potential PET-MAD, first guess at the structure, which DFT may not use (10 atoms): 12 s on 4 vCPUs (AMD EPYC).", "r²SCAN single point, 3 runs (10 atoms): from 16 s (45 k-points) to 40 s (4×4×4 k-mesh, spin-polarised) on 4 vCPUs (Intel Xeon), summing to 91 s.", "r²SCAN relaxation (10 atoms, 4×4×4 k-mesh, 6 steps): 62 s on 4 vCPUs (Intel Xeon).", "r²SCAN single point with band energies, 2 runs (10 atoms, 4×4×4 k-mesh): 8 s (bands at 4 k-points) and 15 s (bands at 76 k-points) on 4 vCPUs (AMD EPYC).", "r²SCAN+SOC single point with band energies (10 atoms, 45 k-points, bands at 8 k-points): 45 s on 4 vCPUs (AMD EPYC).", "r²SCAN+SOC single point with band energies (10 atoms, 45 k-points, with a search for the band edges over many further k-points): 63 s on 16 vCPUs (AMD EPYC).", "Together these used 32 vCPU-minutes."]}}